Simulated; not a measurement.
{"formula": "K2Te3", "space_group": "Pnma", "property": "point defect", "of": {"defect": "interstitial H"}, "method": {"name": "HSE06 supercell at one k-point, with the atoms held where r²SCAN+rVV10 left them after a search in PBEsol, and corrected for its size", "program": "VASP 6.6.1, with our DFT code for the band gap and the permittivities, and pydefect 0.10.1 for the correction"}, "notes": ["Charges from +1 to −1 were calculated, in a supercell of 60 atoms whose images lie 10.1 Å apart. There, at one mean-value k-point, away from Γ, VASP relaxed twelve defect structures with PBEsol, and then, with r²SCAN+rVV10, the best at each charge that the defect held. A relaxation stops, often at its first step in the second functional, once it is predicted to gain under 4 meV more in the first or 8 meV in the second, and that gain is counted. One that runs out of steps may have up to 50 meV left. The size correction (after Kumagai and Oba) uses a static permittivity of 5 to 20 by axis.", "Only its likeliest places were calculated, so a lower one may have been missed. Only the nearest neighbours are listed, so longer bonds may be left out.", "The remaining notes are on the crystal's structure and ground state.", "Without spin–orbit coupling, a narrow gap in r²SCAN+rVV10 of a compound of Sb, Te, Hg or Tl can be too wide as well as too narrow."], "caution": "Some of these results are doubtful; see the notes after them.", "values": {"host_band_gap_eV": 1.26, "stable_charges": [1, -1], "transition_levels": [{"charges": "+1/-1", "above_valence_band_eV": 0.76, "below_conduction_band_eV": 0.5}]}, "structure": {"cell": {"a": 15.983, "b": 10.077, "c": 4.569}, "sites": [["K", "8d", 0.1232, 0.0296, 0.2199], ["Te", "4c", 0.0169, 0.25, 0.696], ["Te", "4c", 0.2392, 0.25, 0.7915], ["Te", "4c", 0.3767, 0.25, 0.1882]], "relaxed_in": "r²SCAN+rVV10", "starting_structure": "a measured one from the Crystallography Open Database"}, "ground_state": {"method": "r²SCAN+rVV10", "program": "our DFT code", "energy_above_hull_meV_per_atom": 0, "magnetic_order": "none"}, "notes_on_the_results": {"notes": ["VASP then ran HSE06 on four of the defect's structures and on the perfect cell, with the atoms held. Those are the states that were stable in r²SCAN or might become so, and the hybrid hasn't tested any other charge. The valence-band top is the perfect cell's highest level, moved by r²SCAN's step from its k-point to the true top, and the gap of 1.3 eV is HSE06's by our DFT code. These values leave out spin–orbit coupling, which narrows the ground state's gap by 0.02 eV.", "As the Fermi level rises through the gap, the defect's charge goes from +1 to −1. (+1/−1) lies 0.76 eV above the valence-band top and 0.50 eV below the conduction-band bottom. It takes more than one electron at once (negative U), and there the charge 0 lies 0.12 eV higher.", "Counting from the valence-band top, the study from r²SCAN+rVV10's energies, in the same gap, has (+1/−1) at 0.68 eV.", "At a charge of +1, it has 1 Te at 1.69 Å. At a charge of −1, it has 1 Te at 1.76 Å, and one Te atom has moved 0.7 Å away from it.", "Not every starting structure settled in the search for a distortion that traps an electron at a charge of +1, so a lower state at a charge of 0 may have been missed.", "The remaining notes are on the crystal's structure and ground state.", "Learned potentials relaxed some other structures of this formula and put them higher, and DFT didn't calculate them, so one may still be lower."], "on_the_method": {"known_error": "This sort of defect wasn't checked systematically, but donors' levels deeper than 0.1 eV were 0.3 eV from measured ones on average, and anion vacancies' 0.5 eV."}}, "run_times": {"this_property": ["Our DFT code, r²SCAN single point, 2 runs (20 atoms): 26 s (60 k-points) and 32 s (16 k-points) on 4 vCPUs.", "Our DFT code, r²SCAN single point with band energies, 2 runs (20 atoms, 36 k-points): 34 s (bands at 26 k-points) and 93 s (bands at 73 k-points) on 4 vCPUs (Intel Xeon 6975P-C).", "Our DFT code, HSE06 single point with band energies (20 atoms, 20 k-points, bands at 4 k-points): 6.3 min on 32 vCPUs (Intel Xeon).", "Our DFT code, r²SCAN single point with band energies (20 atoms, 32 k-points, bands at 4 k-points): 49 s on 4 vCPUs (Intel Xeon Platinum 8488C).", "Our DFT code, r²SCAN DFPT Γ-point phonons, permittivity and Born charges with their ground state (20 atoms, 36 k-points, 312-point k-mesh for the density and further k-points of its own for the field's response): 23 s on one H100 GPU.", "pydefect, finite-size charge corrections, 28 runs: 2 to 6 s each on 4 vCPUs (AMD EPYC), summing to 84 s.", "Its runs, timed or not, include those on the perfect crystal, and the semilocal search for the defect's structures."]}}